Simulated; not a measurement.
{"formula": "AgMnS2", "space_group": "C2/m", "property": "magnetic ground state among collinear orders", "method": {"name": "r²SCAN", "program": "dft", "known_error": "On metals of V to Ni other than oxides and halides in our tests, it told rightly whether a magnet has a net moment or is an antiferromagnet in 82 of 96, made strong magnets' net moments 14% too large on average, and gave moments to 13 of 22 that have no magnetic order. Its competing phases and elements may have used any of our builds. Put on one zero, their energies agreed within 0.13 meV per atom in nine of ten, but about one magnetic run in fifty ended in another state."}, "notes": ["The moments are spins alone, and a site's is that within a sphere whose radius is about 0.4 of its atom's shortest bond.", "Plain r²SCAN's moments in the antiferromagnetic metals that we tested were about right where the measured ones are large, but 1 to 2 μB too high where those are about 2 μB or less. Plain r²SCAN also gives moments, small or large, to many metals that have no magnetic order.", "Without a U, r²SCAN can turn an insulating sulfide or selenide with moments into a metal, as r²SCAN did GaV₄S₈ in our tests, though most such metals had no gap in HSE06 either."], "caution": "Some of these results are doubtful; see the notes after them.", "values": {"magnetic_order": "antiferromagnetic", "kind_of_order_is_decided_in_this_method": true, "net_moment_μB_per_formula_unit": 0.0, "site_moments_μB": {"Mn": [3.64, -3.64], "S": [0.03, -0.03]}, "list_of_orders": [{"order": "spins opposed in none of the Mn–Mn pairs at 3.56 Å and all at 7.62 Å", "energy_meV_per_magnetic_atom": -3.4}, {"order": "parallel spins", "energy_meV_per_magnetic_atom": 0}, {"order": "spins opposed in 2/3 of the Mn–Mn pairs at 3.56 Å and 1/3 at 7.62 Å", "energy_meV_per_magnetic_atom": 22}, {"order": "spins opposed in 2/3 of the Mn–Mn pairs at 3.56 Å and half at 7.62 Å", "energy_meV_per_magnetic_atom": 24}, {"order": "the ground state's order (spins opposed in 2/3 of the Mn–Mn pairs at 3.56 Å and 2/3 at 7.62 Å)", "energy_meV_per_magnetic_atom": 25}]}, "structure": {"cell": {"a": 5.976, "b": 3.658, "c": 7.672, "beta": 110.24}, "sites": [["Ag", "2a", 0, 0, 0], ["Mn", "2c", 0, 0, 0.5], ["S", "4i", 0.2463, 0, 0.3174]], "relaxed_in": "r²SCAN", "starting_structure": "a calculated one from the Alexandria database"}, "ground_state": {"method": "r²SCAN", "program": "dft", "energy_above_hull_meV_per_atom": 28}, "notes_on_the_results": {"notes": ["By their coarse meshes of k-points, the list's energies can be several meV off.", "In a separate calculation of its elastic constants at 0 K, a strain lowered the structure's energy, so it came out mechanically unstable. These values are for it undistorted.", "The crystal's relaxation began in space group R-3m with 4 atoms in the primitive cell, and didn't keep that symmetry.", "Spins are opposed in all of the Mn–Mn pairs at 3.50 Å and in none at 3.66 Å. The spins form alternating (100) layers, 2.8 Å apart.", "This is the lowest state found from 11 collinear starts. The list's distances and energies, per Mn, are from rougher runs with fewer k-points, on the structure to which parallel spins first relaxed. With the two compared states relaxed and with the full k-points, this state lies 14.3 meV per Mn below parallel spins. The order that is lowest in the list ends 17.8 meV per Mn above this one. It seems to lack the change of structure that this one has. So that difference may be no coupling of the spins, and the pattern of the opposed spins is in doubt. The list leaves out further states, from +62 up.", "This order ends lower than in the list, after a relaxation that strains the crystal by up to 11.9% and shifts atoms by up to 0.22 Å.", "Parallel spins gain 7.5 meV per Mn on leaving the crystal's symmetry, under which the electrons share a degenerate level's orbitals equally. That comes from filling some of those orbitals rather than others, together with the distortion, and mostly from the filling if the atoms hardly move. The comparison of the orders allows for it."]}}